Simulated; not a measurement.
{"formula": "MgGeSe3", "space_group": "P2_1/m", "property": "Bader charges", "method": {"name": "r²SCAN+rVV10, with Bader's analysis of the density", "program": "our DFT code", "known_error": "In our tests on over 100 crystals, our DFT code's and VASP's mean charges of an element differed by 0.01 e in the median, and by about 0.3 e at most, in perchlorates, where our DFT code's match a calculation with all the electrons."}, "notes": ["Sites are numbered by element in the order of the structure's list, and are given only where an element's atoms differ by 0.05 e or more.", "A Bader charge is not an oxidation state: in a salt it's usually smaller, and in an alloy it also counts how the atoms share the space.", "Our own script averages the atoms' charges, and gives any maximum of the density on a bond between two like atoms of a non-metal or metalloid to those atoms."], "caution": "The crystal's structure or ground state is in some doubt; see the notes after the results.", "values": {"mean_charges_e": {"Mg": 1.67, "Ge": 1.04, "Se": -0.9}, "charges_of_unlike_sites_e": {"Se1": -1.09, "Se2": -0.96, "Se3": -0.65}, "mean_basin_volumes_Å3": {"Mg": 6.2, "Ge": 16.2, "Se": 35.7}}, "structure": {"cell": {"a": 6.377, "b": 3.78, "c": 10.915, "beta": 99.06}, "sites": [["Mg", "2e", 0.0984, 0.25, 0.1711], ["Ge", "2e", 0.3198, 0.25, 0.7376], ["Se", "2e", 0.1869, 0.25, 0.9267], ["Se", "2e", 0.6673, 0.25, 0.7076], ["Se", "2e", 0.8654, 0.25, 0.3724]], "relaxed_in": "r²SCAN+rVV10", "starting_structure": "a calculated one from the Alexandria database"}, "ground_state": {"method": "r²SCAN+rVV10", "program": "our DFT code", "energy_above_hull_meV_per_atom": 92, "magnetic_order": "none"}, "notes_on_the_results": {"notes": ["The remaining notes are on the crystal's structure and ground state.", "At its size, the gap in r²SCAN+rVV10 is typically 20 to 40% too narrow, by our tests, and can be under half the real one."]}, "run_times": {"this_property": ["Our DFT code, r²SCAN+rVV10 single point with Bader charges (10 atoms, 150 k-points): 12 s on 16 vCPUs (AMD EPYC)."]}}